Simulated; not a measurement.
{"formula": "Ca3LaRhO6", "space_group": "R-3c", "property": "electric field gradients and quadrupole couplings", "method": {"name": "r²SCAN", "program": "dft", "known_error": "In our tests on 74 crystals, 83 quadrupole couplings of various elements lay typically 10% from the measured ones, and within 25% four times in five, though small ones can be far off."}, "notes": ["The gradients are for atoms at rest. Vzz is the tensor's principal value of largest size. A coupling is the size of eQVzz/h, for the isotope's tabulated quadrupole moment Q (Stone, IAEA, INDC(NDS)-0833, 2021).", "The remaining notes are on the crystal's structure and ground state.", "In our tests on compounds of Rh, Ir, Pd, Pt or Au with oxygen or a halogen, the gap in r²SCAN was typically 30 to 50% narrower than HSE06's, which may itself be too wide."], "values": {"sites": {"Ca": {"Vzz_1e21_V_per_m2": -2.8, "asymmetry": 0.16, "isotope": "43Ca", "quadrupole_coupling_size_MHz": 2.76, "highest_NQR_line_MHz": 0.591}, "La": {"Vzz_1e21_V_per_m2": -36.5, "asymmetry": 0.0, "Vzz_axis": "along c", "isotope": "139La", "quadrupole_coupling_size_MHz": 182, "highest_NQR_line_MHz": 39.0}, "Rh": {"Vzz_1e21_V_per_m2": 3.74, "asymmetry": 0.0}, "O": {"Vzz_1e21_V_per_m2": 8.47, "asymmetry": 0.32, "isotope": "17O", "quadrupole_coupling_size_MHz": 5.24, "highest_NQR_line_MHz": 1.54}}}, "structure": {"cell": {"a": 9.388, "c": 11.453}, "sites": [["Ca", "18e", 0.3717, 0, 0.25], ["La", "6a", 0, 0, 0.25], ["Rh", "6b", 0, 0, 0], ["O", "36f", 0.0356, 0.1974, 0.3973]], "relaxed_in": "r²SCAN", "starting_structure": "a guess, made by putting other elements into a known structure and scaling its cell"}, "ground_state": {"method": "r²SCAN", "program": "dft", "energy_above_hull_meV_per_atom": 104, "magnetic_order": "none"}, "run_times": {"this_property": ["r²SCAN single point with electric field gradients (22 atoms, 128 k-points): 19 s on 4 vCPUs (AMD EPYC)."]}}